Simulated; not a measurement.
{"formula": "Ca8Zn2Ga", "space_group": "C2/m", "property": "Bader charges", "method": {"name": "r²SCAN, with Bader's analysis of the density", "program": "our DFT code", "known_error": "In our tests on over 100 crystals, our DFT code's and VASP's mean charges of an element differed by 0.01 e in the median, and by about 0.3 e at most, in perchlorates, where our DFT code's match a calculation with all the electrons."}, "notes": ["Sites are numbered by element in the order of the structure's list, and are given only where an element's atoms differ by 0.05 e or more.", "A Bader charge is not an oxidation state: in a salt it's usually smaller, and in an alloy it also counts how the atoms share the space.", "Our own script averages the atoms' charges, and gives any maximum of the density on a bond between two like atoms of a non-metal or metalloid to those atoms.", "Electrons between the atoms, as in an electride, count as an atom's unless the density has a maximum there."], "caution": "The crystal's structure or ground state is in some doubt; see the notes after the results.", "values": {"mean_charges_e": {"Ca": 1.15, "Zn": -3.0, "Ga": -3.19}, "charges_of_unlike_sites_e": {"Ca1": 1.08, "Ca2": 1.2, "Ca3": 1.13, "Ca4": 1.19}, "mean_basin_volumes_Å3": {"Ca": 19.8, "Zn": 61.9, "Ga": 66.4}}, "structure": {"cell": {"a": 18.753, "b": 5.331, "c": 7.34, "beta": 108.38}, "sites": [["Ca", "4i", 0.094, 0, 0.444], ["Ca", "4i", 0.1674, 0, 0.9668], ["Ca", "4i", 0.2962, 0, 0.6846], ["Ca", "4i", 0.4684, 0, 0.2042], ["Zn", "4i", 0.318, 0, 0.2935], ["Ga", "2a", 0, 0, 0]], "relaxed_in": "r²SCAN", "starting_structure": "a calculated one from the Alexandria database"}, "ground_state": {"method": "r²SCAN", "program": "our DFT code", "energy_above_hull_meV_per_atom": 27, "magnetic_order": "ferromagnetic"}, "notes_on_the_results": {"notes": ["The remaining notes are on the crystal's structure and ground state.", "DFT often gives a metal weak moments that the real one lacks, so this one's may not be real."]}, "run_times": {"this_property": ["Our DFT code, r²SCAN single point with Bader charges (11 atoms, 288 k-points, spin-polarised): 83 s on 16 vCPUs (AMD EPYC)."]}}